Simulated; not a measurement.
{"title": "The binding of Al–F pairs in Mo", "host": {"structure": "body-centred cubic", "space_group": "Im-3m (229)", "sites_in_the_supercell": 108, "its_shortest_side_Å": 13.4}, "method": "Plane-wave PAW DFT in VASP 6.6.1, at 0 K and with no zero-point energy, in one periodic supercell of the ideal crystal. The learned potential PET-MAD proposed starts, and r²SCAN relaxed them. PBEsol and RPBE are single points on those structures, scaled to each one's own volume, and might themselves prefer others. All three share r²SCAN's corrections for a denser k-mesh and for elastic images. Relaxations were at a fixed lattice, at 420 eV on a 2×2×2 Γ-centred mesh. The pairs' began shaken, and any symmetry that they nearly ended with was then made exact. The guests' values are from final single points at 500 eV, on a 3×3×3 Γ-centred mesh, with Gaussian smearing of 0.2 eV extrapolated to none. The denser mesh is 5×5×5 Γ-centred, with r²SCAN's density held, so VASP warns of its stress and forces, which aren't used. The potential relaxed 24 placings of the pair, and r²SCAN 6 of those: the nearest few, and the potential's lowest. So a lower form, or a bound one further apart, can have been missed. Of the forms that the potential's lowest led to, 1 lay over 0.12 eV above r²SCAN's lowest at the relaxations' settings, and went no further. Sites are compared without the correction for images, with a replaced atom going to the bulk. No run with a guest had spin.", "definitions": "A binding energy is the total energy of the two lone guests' cells, less that of the pair's cell and the perfect one, so it's positive where they attract. It's corrected for each cell's elastic energy with its periodic images, by point dipoles in an anisotropic continuum, from r²SCAN's stresses and stiffness in all three methods. Each guest is on the site that r²SCAN found lowest for it alone, of those listed as tried, and may shift in a pair. Only the lowest place of each sort is given, and another, such as a second kind of void, can lie within 0.03 eV. The host lacks only the atoms that the guests replace. No further vacancy, antisite or third guest takes part, and nothing precipitates, though any of those may lie far lower. Spins are collinear, with no spin–orbit coupling. A relaxation volume is that by which the free crystal would swell, and a moment is that in the atom's own sphere. A guest's neighbours are the host's atoms up to 0.35 Å beyond its nearest. A lone guest's offset of under 0.1 Å from its site may only be left from a shaken start.", "lab_check": "Pairs of two substitutional guests narrowly missed one of our marks against measurements. For five first-neighbour pairs of In in Cu and Ag, measured by perturbed angular correlation (tabulated by Baumvol et al., Phys. Rev. B 22, 5115), r²SCAN's mean error is 0.032 eV, or 29% of their mean binding, where the mark was 30%. But its mean error in their differences is 78% of the mean difference, where the mark was 70%. The sign is right in those five, and in five of six others of In in Ag (measured by Sternik and Królas). The sixth, In–Mn, attracts in the lab, while r²SCAN finds next to no binding. No other host, and no non-metal guest, was checked.", "known_errors": "The cell's size is probably the largest error. Going from 108 to 256 atoms moved r²SCAN's binding energy of the closest pair by 0.004 eV (2%) for Al–Al in Cu and 0.005 (10%) for Cu–Cu in Al, but by 0.08 (48%) for Ti–O in Al, whose greatest fell by 0.06 (60%). So one of under about 0.1 eV may be the cell's, even where the methods agree. Relaxing at the coarser settings can leave 0.02 eV, which is 20% of a weak binding of 0.1 eV. In five cases, denser meshes moved r²SCAN's by up to 0.024 eV (at most 14% of a case's largest), and the other two methods', with the shared correction, by up to 0.04 (at most 42%). In two, a higher cutoff with harder datasets moved them by up to 0.008 eV (5%). Those tests moved a lone guest's relaxation volume by up to 1.3 Å³ (20%). A harder search with the same potential, from another seed, found no lower pair in 6 of 6 cases. All these tests were in Al or Cu, but for one of the self-consistent mesh in Mo. Halving the smearing moves a binding energy by 0.005 eV on average (5% of a weak one), and by up to 0.025. No second code has repeated these values.", "host's_volume_per_atom_Å³": {"r²SCAN": 15.7, "PBEsol": 15.36, "RPBE": 16.04}, "lone_guests_in_r²SCAN": {"Al": {"site": "in place of Mo", "neighbours_Å": "8 Mo at 2.76", "off_its_site_Å": 0.0, "Bader_charge": 1.05, "relaxation_volume_Å³": -1.1, "principal_elastic_dipoles_eV": [-1.8, -1.8, -1.8]}, "F": {"site": "off-centre in a vacancy of Mo", "other_sites_tried_eV_above_it": {"between the sites": 0.39}, "neighbours_Å": "1 Mo at 2.18, 4 Mo at 2.34", "off_its_site_Å": 1.05, "Bader_charge": -0.79, "relaxation_volume_Å³": -1.5, "principal_elastic_dipoles_eV": [-3.2, -2.1, -2.1]}}, "pairs": [{"distance_Å": 1.91, "binding_energy_eV": {"r²SCAN": 0.076, "PBEsol": 0.057, "RPBE": 0.085}, "of_which_the_corrections_eV": {"for_images": 0.0, "to_the_densest_mesh": -0.026}, "r²SCAN": {"their_sites'_distance_Å": 3.15, "shared_neighbours": 4, "change_in_relaxation_volume_Å³": 1.3, "host's_largest_move_Å": 0.11, "Al": {"neighbours_Å": "4 Mo at 2.67, 4 Mo at 2.94, 1 Mo at 2.96", "off_its_site_Å": 0.17, "Bader_charge": 1.23}, "F": {"neighbours_Å": "4 Mo at 2.34", "off_its_site_Å": 1.41, "Bader_charge": -0.9}}}, {"distance_Å": 1.99, "binding_energy_eV": {"r²SCAN": 0.155, "PBEsol": 0.222, "RPBE": 0.208}, "of_which_the_corrections_eV": {"for_images": 0.001, "to_the_densest_mesh": -0.078}, "r²SCAN": {"their_sites'_distance_Å": 2.73, "shared_neighbours": 1, "change_in_relaxation_volume_Å³": 0.1, "host's_largest_move_Å": 0.09, "Al": {"neighbours_Å": "1 Mo at 2.69, 1 Mo at 2.74, 2 Mo at 2.76, 2 Mo at 2.78, 1 Mo at 2.88", "off_its_site_Å": 0.07, "Bader_charge": 1.2}, "F": {"neighbours_Å": "1 Mo at 2.22, 2 Mo at 2.33", "off_its_site_Å": 1.12, "Bader_charge": -0.88}}}, {"distance_Å": 2.45, "binding_energy_eV": {"r²SCAN": 0.236, "PBEsol": 0.294, "RPBE": 0.255}, "of_which_the_corrections_eV": {"for_images": 0.001, "to_the_densest_mesh": -0.055}, "r²SCAN": {"their_sites'_distance_Å": 2.73, "shared_neighbours": 1, "change_in_relaxation_volume_Å³": 0.2, "host's_largest_move_Å": 0.1, "Al": {"neighbours_Å": "1 Mo at 2.69, 1 Mo at 2.72, 2 Mo at 2.75, 2 Mo at 2.76, 1 Mo at 2.89", "off_its_site_Å": 0.09, "Bader_charge": 1.02}, "F": {"neighbours_Å": "1 Mo at 2.18, 1 Mo at 2.24, 2 Mo at 2.31", "off_its_site_Å": 1.07, "Bader_charge": -0.81}}}, {"distance_Å": 3.33, "binding_energy_eV": {"r²SCAN": 0.048, "PBEsol": 0.063, "RPBE": 0.04}, "of_which_the_corrections_eV": {"for_images": 0.001, "to_the_densest_mesh": -0.054}, "r²SCAN": {"their_sites'_distance_Å": 2.73, "shared_neighbours": 1, "change_in_relaxation_volume_Å³": 0.3, "host's_largest_move_Å": 0.09, "Al": {"neighbours_Å": "1 Mo at 2.73, 2 Mo at 2.75, 3 Mo at 2.78, 1 Mo at 2.86, 1 Mo at 3.02, 2 Mo at 3.05", "off_its_site_Å": 0.12, "Bader_charge": 0.94}, "F": {"neighbours_Å": "1 Mo at 2.18, 1 Mo at 2.32, 2 Mo at 2.33, 1 Mo at 2.35", "off_its_site_Å": 1.05, "Bader_charge": -0.8}}}, {"distance_Å": 3.77, "binding_energy_eV": {"r²SCAN": 0.006, "PBEsol": 0.014, "RPBE": -0.006}, "of_which_the_corrections_eV": {"for_images": 0.001, "to_the_densest_mesh": -0.023}, "r²SCAN": {"their_sites'_distance_Å": 4.46, "shared_neighbours": 2, "change_in_relaxation_volume_Å³": -0.2, "host's_largest_move_Å": 0.09, "Al": {"neighbours_Å": "4 Mo at 2.76, 2 Mo at 2.77, 2 Mo at 2.78", "off_its_site_Å": 0.01, "Bader_charge": 1.03}, "F": {"neighbours_Å": "1 Mo at 2.20, 2 Mo at 2.30, 2 Mo at 2.36", "off_its_site_Å": 1.04, "Bader_charge": -0.79}}}], "greatest_binding_energy_of_these_eV": {"r²SCAN": 0.236, "PBEsol": 0.294, "RPBE": 0.255}, "the_methods'_agreement": {"r²SCAN's_lowest_form_within_0.15_Å_of_the_closest": "attracts in r²SCAN, PBEsol and RPBE", "each_method's_lowest_form": "attracts in r²SCAN, PBEsol and RPBE", "methods_that_prefer_another_form_than_r²SCAN's_by_over_0.02_eV": "none"}, "pairing_constant": {"about": "The number of pairs over the product of the lone guests' numbers, all three counted per host atom, in a dilute solution at equilibrium. It's summed over the listed forms that bind, each by its number of orientations, and has no vibrational or magnetic entropy, so it's good only to an order of magnitude at best. It's less sure where a lone guest rattles on its site, as F does in Cu, whose 24 orientations could as well count as one. The guests may not move fast enough to reach it.", "log10_at_100_°C": {"r²SCAN": 3.8, "PBEsol": 4.6, "RPBE": 4.1}, "log10_at_400_°C": {"r²SCAN": 2.5, "PBEsol": 2.9, "RPBE": 2.7}}, "atoms_near_r²SCAN's_lowest_pair_Å": "Al 0.00 0.00 0.00; F -1.70 1.70 -0.49; Mo -1.66 1.66 1.70; Mo -3.25 3.25 -0.02; Mo -0.03 3.22 -0.02; Mo -3.22 0.03 -0.02; Mo 1.54 -1.54 -1.58; Mo 1.54 -1.54 1.63; Mo 1.52 1.65 1.60; Mo -1.65 -1.52 1.60; Mo 1.54 1.66 -1.58; Mo -1.66 -1.54 -1.58; Mo 3.06 0.06 0.02; Mo -0.06 -3.06 0.02; Mo -0.07 0.07 -3.07; Mo -0.07 0.07 3.14; Mo -1.64 4.81 -1.58; Mo -4.81 1.64 -1.58", "doubts": ["Some of these results are doubtful; see the notes after them."], "notes_on_the_results": {"doubts": ["Alone, F is in effect an interstitial bound to a vacancy, so part of a binding may be to the vacancy.", "At 1.99, 3.33 and 3.77 Å, the correction to the densest mesh is over half the size of r²SCAN's binding energy, and a denser one could change it again. The methods share that correction, so their agreement doesn't test it."]}, "run_times": ["a reference's energy against its size, by r²SCAN in VASP (1 atoms): 62 s on 32 vCPUs (AMD EPYC).", "a reference's energy against its size, by PBEsol in VASP (1 atoms): 46 s on 32 vCPUs (AMD EPYC).", "a reference's energy against its size, by RPBE in VASP (1 atoms): 48 s on 32 vCPUs (AMD EPYC).", "a relaxation by r²SCAN at the quick settings, in VASP, 12 runs (108 to 109 atoms): 2,053 to 11,749 s each on 32 vCPUs (AMD EPYC).", "the strained host, for its stiffness, by r²SCAN in VASP, 6 runs (1 atoms): 311 to 1,766 s each on 32 vCPUs (AMD EPYC).", "tests of the perfect cell for a distortion and a moment, by r²SCAN in VASP (108 atoms): 12,443 s on 32 vCPUs (AMD EPYC).", "a single point by r²SCAN at the final settings, and on a denser mesh with its density held, in VASP, 9 runs (108 to 109 atoms): 3,235 to 16,279 s each on 32 vCPUs (AMD EPYC, Intel Xeon).", "a search with the learned potential PET-MAD, 6 runs: 39 to 120 s each on 8 vCPUs (AMD EPYC).", "a single point by PBEsol at the final settings, in VASP, 8 runs (108 atoms): 824 to 3,316 s each on 32 vCPUs (AMD EPYC, Intel Xeon).", "a single point by RPBE at the final settings, in VASP, 8 runs (108 atoms): 578 to 2,207 s each on 32 vCPUs (AMD EPYC, Intel Xeon)."]}